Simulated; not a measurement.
{"material": "amorphous Si₂₃Ge₁₁Te₆₆", "nominal_atomic_percent": {"Ge": 11.0, "Si": 23.0, "Te": 66.0}, "how_its_cells_were_made": "A learned potential (a NEP) cooled 6 melts of about 100 atoms (starting temperature 1200 K) at 0.7 K/ps, under 0.3 GPa, and another, PET-MAD, annealed them. VASP, in r²SCAN+rVV10 without spin, then relaxed each glass's atoms and volume at 0 K. The melts were cooled under a load, which was chosen to bring six trial glasses near their measured densities. So fast a quench leaves more disorder than a real glass has, and the composition may really crystallise or unmix.", "cell": "Number 3 of 6. One cell's values scatter about the glass's.", "atoms_in_the_cell": {"Ge": 11, "Si": 23, "Te": 66}, "structure": {"method": "A learned potential's quench, last relaxed in r²SCAN+rVV10 by our DFT code.", "cubic_cell_side_angstrom": 15.143, "positions_angstrom": {"Ge": [[5.42, 11.8, 0.56], [6.12, 0.39, 13.39], [5.93, 11.43, 11.66], [12.67, 1.83, 6.59], [0.99, 12.63, 0.22], [7.27, 9.52, 12.58], [2.64, 6.75, 10.12], [0.65, 2.75, 9.57], [1.14, 8.2, 8.81], [2.88, 0.14, 3.16], [14.92, 7.33, 1.1]], "Si": [[12.62, 8.73, 7.68], [3.76, 7.01, 6.48], [5.26, 6.71, 2.98], [7.28, 0.76, 11.26], [9.49, 11.58, 0.72], [10.91, 8.12, 6.16], [3.2, 7.87, 3.04], [10.44, 3.19, 3.91], [6.77, 3.23, 3.46], [8.57, 10.32, 8.01], [14.75, 11.63, 8.87], [1.2, 1.64, 5.96], [9.26, 8.39, 9.18], [1.8, 9.71, 2.5], [10.3, 4.14, 12.19], [2.86, 4.04, 12.96], [6.88, 12.41, 9.7], [1.74, 1.01, 13.42], [12.55, 6.5, 14.15], [9.17, 1.55, 5.06], [12.46, 13.8, 1.21], [6.83, 1.2, 2.23], [14.32, 0.05, 10.35]], "Te": [[14.51, 1.25, 12.61], [7.09, 2.72, 5.94], [6.9, 12.94, 13.67], [14.47, 15.08, 6.1], [9.37, 12.13, 9.62], [8.99, 4.99, 14.2], [9.16, 4.11, 9.92], [1.72, 3.02, 15.0], [12.48, 5.35, 11.91], [14.62, 8.98, 3.1], [2.57, 13.81, 13.65], [11.35, 10.26, 1.84], [11.57, 9.16, 9.96], [2.25, 6.6, 0.81], [13.09, 13.03, 10.21], [2.11, 6.28, 4.73], [8.43, 14.85, 3.49], [0.72, 3.82, 7.09], [13.74, 10.79, 6.74], [14.26, 6.83, 7.86], [1.07, 5.08, 11.42], [4.78, 4.29, 2.4], [7.6, 1.86, 15.0], [3.61, 1.86, 11.86], [6.81, 3.25, 11.01], [4.77, 9.88, 4.38], [10.23, 7.43, 14.57], [11.59, 7.04, 4.03], [3.56, 1.36, 6.81], [1.67, 2.39, 3.61], [8.71, 4.81, 2.99], [0.16, 9.86, 10.57], [3.75, 8.09, 12.09], [1.6, 12.8, 7.88], [7.84, 7.44, 11.06], [2.85, 9.3, 7.2], [4.27, 5.54, 8.49], [4.66, 0.21, 1.25], [7.18, 7.69, 1.57], [9.71, 0.31, 10.78], [1.58, 15.01, 9.59], [5.97, 14.74, 9.42], [2.61, 11.58, 3.97], [14.17, 8.4, 13.97], [10.73, 1.72, 12.88], [0.71, 13.87, 2.51], [9.57, 10.22, 5.69], [6.14, 10.96, 7.79], [4.77, 5.53, 13.26], [12.11, 12.46, 3.32], [9.52, 6.51, 7.53], [13.69, 12.66, 14.48], [6.09, 6.92, 5.4], [11.02, 2.44, 1.55], [13.32, 5.26, 1.08], [10.51, 0.26, 6.75], [3.44, 11.01, 11.36], [13.08, 2.1, 9.33], [10.24, 13.91, 0.01], [4.19, 14.35, 5.24], [12.23, 4.38, 5.27], [2.04, 10.22, 0.02], [5.7, 9.04, 14.73], [7.49, 11.56, 2.22], [9.5, 10.7, 13.43], [13.35, 0.93, 1.88]]}}, "density": {"method": "The volume that VASP's r²SCAN+rVV10 gave after the learned potential's quench.", "known_error": "It was about 4% under the measured density in 32 chalcogenide glasses and films.", "g_per_cm3": 4.72}, "thermal_conductivity": {"method": "Calculated by the harmonic theory of Allen and Feldman, in r²SCAN+rVV10 without spin, by our plane-wave PAW DFT code. That relaxed the cell's atoms again at its volume, to 0.003 eV/Å, and found its force constants by perturbation theory, at 300 eV and Γ. They were interpolated to 4×4×4 wavevectors. The long-ranged forces of the Born charges are left out in this cell, where the filled and empty levels at that k-point, which may be a defect's, lie within 0.5 eV, and the levels there are smeared by 0.05 eV. A mode's diffusivity sums its couplings to the others by the heat flux, and we gave that sum's delta function a Gaussian's standard deviation of 0.33 meV, which is four spacings of the lower half of the modes. The modes have Bose–Einstein statistics, and the structure is frozen at every temperature. Anharmonicity, the long free paths of sound waves, any electrons' heat and a film's interfaces are left out.", "known_error": "It usually reads low, and it failed its check on changes. For about 35 chalcogenide glasses and films at room temperature, it gave a median of about 0.75 of the measured value, and 0.6 to 1.15 for eight in ten. Most bulk selenides read about 0.7, as did Ge₂Sb₂Te₅, the best-measured film, while one laboratory's films and two Te-rich glasses mostly read high. It followed the changes among bulk Ge–Ga–Se glasses, but among like tellurides it did worse than assuming none. Other temperatures are unchecked, and many such glasses soften or crystallise below 600 K.", "at_300_k_w_per_m_k": 0.115, "along_x_y_and_z_at_300_k_w_per_m_k": [0.114, 0.137, 0.0936], "by_temperature_w_per_m_k": {"100 K": 0.108, "150 K": 0.112, "200 K": 0.113, "250 K": 0.114, "300 K": 0.115, "400 K": 0.115, "500 K": 0.116, "600 K": 0.116}}, "run_times": ["r²SCAN+rVV10 relaxation, perturbation theory and Allen–Feldman sums in our DFT code (100 atoms): 2,365 s on 16 vCPUs (AMD EPYC)."]}